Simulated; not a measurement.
{"formula": "CePtSi", "space_group": "I4_1md", "property": "Bader charges", "method": {"name": "r²SCAN, with Bader's analysis of the density", "program": "our DFT code", "known_error": "In our tests on over 100 crystals, our DFT code's and VASP's mean charges of an element differed by 0.01 e in the median, and by about 0.3 e at most, in perchlorates, where our DFT code's match a calculation with all the electrons."}, "notes": ["A Bader charge is not an oxidation state: in a salt it's usually smaller, and in an alloy it also counts how the atoms share the space.", "Our own script averages the atoms' charges, and gives any maximum of the density on a bond between two like atoms of a non-metal or metalloid to those atoms.", "Electrons between the atoms, as in an electride, count as an atom's unless the density has a maximum there.", "The values leave out spin–orbit coupling.", "The remaining notes are on the crystal's structure and ground state.", "r²SCAN leaves the 4f electron of trivalent Ce at the Fermi level, which can make an insulator a metal. A partly filled 4f shell has several states in r²SCAN, and a calculation can end in one that is up to 0.1 eV per atom above the lowest.", "r²SCAN can give a metal moments that are too large, or that the real one lacks, and can choose the wrong order."], "caution": "The crystal's structure or ground state is in some doubt; see the notes after the results.", "structure": {"cell": {"a": 4.195, "c": 14.569}, "sites": [["Ce", "4a", 0, 0, 0], ["Pt", "4a", 0, 0, 0.4127], ["Si", "4a", 0, 0, 0.5799]], "relaxed_in": "r²SCAN", "starting_structure": "a calculated one from the Materials Project"}, "values": {"mean_charges_e": {"Ce": 1.64, "Pt": -1.75, "Si": 0.12}, "mean_basin_volumes_Å3": {"Ce": 20.2, "Pt": 26.6, "Si": 17.3}}, "ground_state": {"method": "r²SCAN", "program": "our DFT code", "energy_above_hull_meV_per_atom": 0, "magnetic_order": "antiferromagnetic", "kind_of_order_is_decided_in_this_method": false}, "notes_on_the_results": {"notes": ["The remaining notes are on the crystal's structure and ground state.", "The magnetic order is undecided, since the lowest states are too close to rank with confidence."]}, "run_times": {"this_property": ["Our DFT code, r²SCAN single point with Bader charges (24 atoms, 200 k-points, spin-polarised): 26 min on 16 vCPUs (AMD EPYC)."]}}